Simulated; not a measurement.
{"title": "Ni dissolved in Zr", "series": ["Guests in Zr, between the sites", "Guests in Zr, on the host's site", "Ni in elemental metals, between the sites", "Ni in elemental metals, on the host's site"], "method": "Plane-wave PAW DFT in our DFT code, in a neutral periodic cell of the ideal crystal, of fixed size, at 0 K, with no zero-point energy or spin–orbit coupling. The learned potential PET-MAD-S 1.6 proposed starting structures, and gives none of the values. r²SCAN relaxed them with quicker settings: a 2×2×2 k-mesh, a smearing of 0.2 eV, coarser grids, larger cores for a host's late metals, and plane waves that fade out around 390 eV. r²SCAN's energies are single points at those structures, on a 5×5×4 mesh (interpolated from a coarser one) with that cutoff at 510 eV and a search for lower electronic and magnetic states, and are extrapolated from a smearing of 0.1 eV to none. PBEsol, RPBE and optB86b-vdW gave single points on the coarse mesh, with spin only where r²SCAN has moments and with those structures stretched to each one's own lattice, and take r²SCAN's correction for the mesh.", "definitions": "A solution energy is that of putting one guest atom in the crystal, and is positive where that costs energy. The guest comes from face-centred cubic Ni, whose atoms' moments, in μB, are 0.7 in r²SCAN, 0.6 in PBEsol, 0.7 in RPBE and 0.6 in optB86b-vdW. A removed host atom joins the host. A relaxation volume is by how much the defect would swell the crystal at a fixed shape (which the bulk modulus also assumes), from the cell's pressure. The strain energy is roughly what that swelling would take off the solution energy, and hasn't been taken off. A route's highest saddle includes the making of any vacancy, and so is its activation energy in equilibrium, along its easiest direction. Routes and sites that aren't listed aren't compared, and may be lower.", "known_errors": "These solution energies haven't been checked against measurements. Fast diffusers' activation energies in Ti and Zr were on average 24% off the measured ones. That misses our mark for the values. In metals, solutes' activation energies by vacancies were on average 6% off the measured ones, and their differences 74%. That misses our mark for the differences. In tests, a final mesh 1.6 times as dense moved 9 solution energies by 0.03 eV on average (0.9% of their size, and 0.06 eV at most). Cells of twice the size moved 15 solution energies by 0.05 eV on average (1.4% of their size, and 0.19 eV at most). VASP in our DFT code's place moved 9 solution energies by 0.01 eV on average (0.3% of their size, and 0.03 eV at most).", "host": {"name": "Zr", "structure": "hexagonal close-packed", "space_group": "P6_3/mmc (194)", "r²SCAN lattice constants, Å": [3.245, 3.245, 5.155], "r²SCAN bulk modulus, GPa": 95, "supercell": "96 sites, at least 12.98 Å from their images"}, "sites": {"on the Zr site": {"solution energy, eV": {"r²SCAN": 0.75, "PBEsol": 0.49, "RPBE": 0.47, "optB86b-vdW": 0.44}, "agreement": "r²SCAN, PBEsol, RPBE and optB86b-vdW put it from 0.44 to 0.75 eV, a spread of 41% of r²SCAN's value.", "in r²SCAN": {"guest's nearest atoms' distances, Å": {"Zr": [3.03, 3.03, 3.05, 3.07, 3.08, 3.1, 3.17, 3.18, 3.2, 3.21, 3.21, 3.23]}, "guest's moment, μB": 0.0, "relaxation volume, Å³": -15.5, "those distances in the perfect crystal, Å": {"Zr": [3.19, 3.19, 3.19, 3.19, 3.19, 3.19, 3.24, 3.24, 3.24, 3.24, 3.24, 3.24]}, "guest's distance from the site, Å": 0.04, "largest move of a host atom, Å": 0.13, "strain energy of the fixed cell, eV": 0.03, "atoms around the guest (x y z from it, Å)": "Zr -1.56 -0.87 -2.44; Zr 1.55 -0.88 -2.45; Zr 0.00 1.82 -2.44; Zr -1.56 -0.88 2.50; Zr 1.56 -0.87 2.50; Zr 0.00 1.83 2.50; Zr 1.54 -2.77 0.03; Zr -1.55 -2.78 0.03; Zr 3.19 0.09 0.03; Zr -3.20 0.09 0.03; Zr 1.64 2.76 0.03; Zr -1.66 2.77 0.03"}}, "added, as an interstitial": {"solution energy, eV": {"r²SCAN": 0.75, "PBEsol": 0.66, "RPBE": 0.7, "optB86b-vdW": 0.65}, "agreement": "r²SCAN, PBEsol, RPBE and optB86b-vdW put it from 0.65 to 0.75 eV, a spread of 13% of r²SCAN's value.", "in r²SCAN": {"form": "The guest lies off the sites, 1.78 Å from the nearest.", "guest's nearest atoms' distances, Å": {"Zr": [2.39, 2.43, 2.43, 2.58, 2.58, 2.82]}, "guest's moment, μB": 0.0, "relaxation volume, Å³": 13.6, "atoms around the guest (x y z from it, Å)": "Zr -1.46 0.83 1.70; Zr 0.62 1.71 -1.61; Zr -1.17 -1.40 -1.60; Zr 2.15 0.61 1.29; Zr 0.54 -2.18 1.29; Zr 2.13 -1.24 -1.38; Zr -2.56 1.47 -1.16; Zr 0.44 3.34 1.15", "strain energy of the fixed cell, eV": 0.02}}}, "compared": {"lowest of these sites": {"r²SCAN": "interstitial", "PBEsol": "Zr site", "RPBE": "Zr site", "optB86b-vdW": "Zr site"}, "each route's highest saddle over the guest on its lowest site, eV": {"as an interstitial": {"r²SCAN": 0.29, "PBEsol": 0.44, "RPBE": 0.54, "optB86b-vdW": 0.49}, "by vacancies": {"r²SCAN": 2.88, "PBEsol": 2.81, "RPBE": 2.57, "optB86b-vdW": 2.75}}, "lowest of these routes": {"r²SCAN": "as an interstitial", "PBEsol": "as an interstitial", "RPBE": "as an interstitial", "optB86b-vdW": "as an interstitial"}}, "run_times": ["r²SCAN relaxation of the perfect supercell, in our DFT code (96 atoms): 91 s on 16 vCPUs (AMD EPYC).", "r²SCAN single points at the full cutoff, on the fine mesh with a search for lower electronic states, and on the coarse mesh, in our DFT code, 2 runs (96 atoms): 690 to 1,626 s each on 32 vCPUs (AMD EPYC, Intel Xeon).", "single points in PBEsol, RPBE, optB86b-vdW, in our DFT code, 3 runs (96 to 97 atoms): 165 to 1,594 s each on 8 vCPUs (AMD EPYC).", "relaxations of a reference crystal or molecule in each functional, in our DFT code, 4 runs (1 to 2 atoms): 7 to 18 s each on 8 vCPUs (AMD EPYC).", "a search for single sites' forms with the learned potential PET-MAD-S 1.6, which only proposes structures (96 atoms): 57 s on 4 vCPUs (AMD EPYC).", "r²SCAN relaxations of one site, in our DFT code (96 atoms): 294 s on 8 vCPUs (AMD EPYC).", "a search for forms and paths with the learned potential PET-MAD-S 1.6, which only proposes structures (97 atoms): 323 s on 8 vCPUs (AMD EPYC).", "a stretch of the search for the lowest path, which is many r²SCAN relaxations and elastic bands, in our DFT code, 6 runs (97 atoms): 2 to 5,937 s each on 16 vCPUs (AMD EPYC, Intel Xeon).", "r²SCAN single points at the full cutoff, on the fine mesh with a search for lower electronic states, and on the coarse mesh, in our DFT code, 5 runs (97 atoms): 1,002 to 1,762 s each on 16 vCPUs (AMD EPYC, Intel Xeon)."]}